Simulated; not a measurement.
{"material": "amorphous Si₀.₈Ta₀.₂O₁.₅₃N₀.₃₈ on GaSb", "family": "amorphous insulators on silicon, germanium and other cubic channels", "design": {"channel": "GaSb", "host": "Si", "guest": "Ta", "share": 0.2, "nitrogen": 0.2}, "what": "one periodic stack of amorphous Si₀.₈Ta₀.₂O₁.₅₃N₀.₃₈ and GaSb(001), with two interfaces", "formula": "Ga48Ta12N26O99Sb40Si48", "method": "A stack is periodic, with two abrupt interfaces on GaSb(001), and has no native oxide, interlayer, hydrogen or fixed charge. Both of the channel's faces end in Ga. The insulator has just enough extra anions to take the electrons of the faces' cut bonds. The insulator was melted and quenched between the faces by the learned potential PET-MAD, with every mass set to 25 u, under restraints that keep the channel whole, its back bonds free of anions, the anions apart and the film unpolarised. Then r²SCAN relaxed it for up to about eight steps at one k-point, with the channel's inner planes held, and lined up the two sides by the potentials at their atoms. The insulator's edges are medians over 6 cells of the glass alone, which PET-MAD quenched and r²SCAN relaxed. They are from PBE0 with 1/ε∞ of exact exchange, in one snapshot of PET-MAD's zero-point and 300 K vibrations. The channel's edges are HSE06's at r²SCAN's lattice, with the valence edge raised as spin–orbit coupling raises r²SCAN's. The code is our DFT code, but for the channel's lattice and spin–orbit shift and the glass's ε∞, which are VASP's.", "check_against_measurements": {"summary": "This method failed its check, against internal photoemission from one group on 12 channels and photoemission from seven groups on silicon. Between channels, a change in the insulator's conduction edge over the channel's valence edge was 0.68 eV off (root mean square), where 0.5 was allowed and predicting no change gives 0.70. A change of insulator was 0.69 eV off for electrons, against 0.64, and 0.87 for holes, against 0.92. Without silica, both were about twice as far off as predicting no change. Against internal photoemission, the conduction edges of insulators other than silica lay 0.5 eV too low on silicon, on average, and 0.5 eV too high on germanium. Barriers for holes were 0.7 eV too high on average, and Al₂O₃'s and HfO₂'s on silicon 0.9 to 2.3 eV too high. Nine of the alloy channels weren't compared, SiGe among them. The channel's gap, which the barrier for electrons subtracts, is unchecked, as are the density, the permittivity and the bonds.", "properties": {}}, "caveats": ["The potential feels no long-range field, and it sets where the ions near the interface end up, and so the interface's dipole. Melting eight pairs again in r²SCAN moved their mean barriers by up to 0.7 eV, and the standard errors leave that out.", "A stack has a gap if r²SCAN gives it over 0.3 eV at its one k-point. The others are averaged in, and the mean is unsound if they are the majority.", "By our own rule, a cell is partly crystallised if its cations' strongest Bragg peak is over half a perfect crystal's. Glassy ones have 0.15 to 0.4 of it, and some lie between.", "The hybrid's gaps of these glasses can miss those of real films by about 2 eV either way. Silica's is 9.9 eV against a measured 8.9 (Afanas'ev and Stesmans, 2000)."], "this_stack": {"electron_barrier_ev": 3.367, "hole_barrier_ev": 2.482, "r2scan_gap_at_one_k_point_ev": 0.071}, "mean_of_all_stacks": {"electron_barrier_ev": 2.53, "hole_barrier_ev": 3.318, "percent_with_a_gap": 70.0}, "partly_crystallised": false, "strongest_bragg_peak_of_the_cations": 0.144, "mean_atom_of_the_channel_faces": {"bonds_to_insulator_anions": 1.688, "bonds_to_insulator_cations": 0.188, "bonds_along_the_face": 0.125, "share_with_under_four_bonds": 0.188}, "largest_force_left_ev_angstrom": 0.089, "quench_ps": 13.8, "structure_from_learned_potential": {"lattice_angstrom": [[12.272, 0.0, 0.0], [0.0, 12.272, 0.0], [0.0, 0.0, 34.439]], "sites_fractional": [["Ga", 0.0096, 0.0163, 0.4446], ["Ga", 0.2777, 0.317, 0.4459], ["Ga", 0.0115, 0.5337, 0.4512], ["Ga", 0.2123, 0.7215, 0.459], ["Ga", 0.4943, 0.0097, 0.4314], ["Ga", 0.7267, 0.1914, 0.4426], ["Ga", 0.4394, 0.4349, 0.4486], ["Ga", 0.7415, 0.7915, 0.4383], ["Sb", 0.1121, 0.3881, 0.4019], ["Sb", 0.3535, 0.1406, 0.4012], ["Sb", 0.129, 0.8698, 0.406], ["Sb", 0.3639, 0.617, 0.4085], ["Sb", 0.6172, 0.3613, 0.4074], ["Sb", 0.8772, 0.1175, 0.3958], ["Sb", 0.6076, 0.8746, 0.3875], ["Sb", 0.8669, 0.6366, 0.4045], ["Ga", 0.9996, 0.2533, 0.3565], ["Ga", 0.2457, 0.9955, 0.3582], ["Ga", 0.0007, 0.7536, 0.3587], ["Ga", 0.2472, 0.5034, 0.3582], ["Ga", 0.4975, 0.2476, 0.3575], ["Ga", 0.7504, 0.9992, 0.3525], ["Ga", 0.4809, 0.7299, 0.3558], ["Ga", 0.7434, 0.4964, 0.3608], ["Sb", 0.125, 0.125, 0.3118], ["Sb", 0.375, 0.375, 0.3118], ["Sb", 0.125, 0.625, 0.3118], ["Sb", 0.375, 0.875, 0.3118], ["Sb", 0.625, 0.125, 0.3118], ["Sb", 0.875, 0.375, 0.3118], ["Sb", 0.625, 0.625, 0.3118], ["Sb", 0.875, 0.875, 0.3118], ["Ga", 0.0, 0.0, 0.2673], ["Ga", 0.25, 0.25, 0.2673], ["Ga", 0.0, 0.5, 0.2673], ["Ga", 0.25, 0.75, 0.2673], ["Ga", 0.5, 0.0, 0.2673], ["Ga", 0.75, 0.25, 0.2673], ["Ga", 0.5, 0.5, 0.2673], ["Ga", 0.75, 0.75, 0.2673], ["Sb", 0.125, 0.375, 0.2227], ["Sb", 0.375, 0.125, 0.2227], ["Sb", 0.125, 0.875, 0.2227], ["Sb", 0.375, 0.625, 0.2227], ["Sb", 0.625, 0.375, 0.2227], ["Sb", 0.875, 0.125, 0.2227], ["Sb", 0.625, 0.875, 0.2227], ["Sb", 0.875, 0.625, 0.2227], ["Ga", 0.0, 0.25, 0.1782], ["Ga", 0.25, 0.0, 0.1782], ["Ga", 0.0, 0.75, 0.1782], ["Ga", 0.25, 0.5, 0.1782], ["Ga", 0.5, 0.25, 0.1782], ["Ga", 0.75, 0.0, 0.1782], ["Ga", 0.5, 0.75, 0.1782], ["Ga", 0.75, 0.5, 0.1782], ["Sb", 0.125, 0.125, 0.1336], ["Sb", 0.375, 0.375, 0.1336], ["Sb", 0.125, 0.625, 0.1336], ["Sb", 0.375, 0.875, 0.1336], ["Sb", 0.625, 0.125, 0.1336], ["Sb", 0.875, 0.375, 0.1336], ["Sb", 0.625, 0.625, 0.1336], ["Sb", 0.875, 0.875, 0.1336], ["Ga", 0.9943, 0.004, 0.0904], ["Ga", 0.2462, 0.2558, 0.0915], ["Ga", 0.9995, 0.4974, 0.0878], ["Ga", 0.2628, 0.7423, 0.0894], ["Ga", 0.4993, 0.9985, 0.0873], ["Ga", 0.743, 0.2565, 0.0876], ["Ga", 0.504, 0.4995, 0.0869], ["Ga", 0.7565, 0.7468, 0.088], ["Sb", 0.1191, 0.3639, 0.0439], ["Sb", 0.3654, 0.135, 0.0459], ["Sb", 0.1418, 0.8882, 0.0536], ["Sb", 0.389, 0.6282, 0.04], ["Sb", 0.6345, 0.3874, 0.0377], ["Sb", 0.8635, 0.1219, 0.0452], ["Sb", 0.626, 0.8636, 0.0436], ["Sb", 0.8859, 0.6265, 0.0409], ["Ga", 0.0176, 0.2032, 0.0009], ["Ga", 0.2212, 0.0225, 0.9997], ["Ga", 0.0444, 0.749, 0.0105], ["Ga", 0.2658, 0.4804, 0.006], ["Ga", 0.4488, 0.3059, 0.0093], ["Ga", 0.7277, 0.0051, 0.9992], ["Ga", 0.5578, 0.7122, 0.9924], ["Ga", 0.7628, 0.5273, 0.9858], ["N", 0.3427, 0.3757, 0.9769], ["O", 0.9341, 0.1823, 0.6998], ["O", 0.0502, 0.4393, 0.9199], ["Si", 0.5356, 0.5498, 0.5229], ["Si", 0.4749, 0.6202, 0.6687], ["O", 0.6386, 0.0663, 0.4517], ["O", 0.8779, 0.7016, 0.7853], ["Si", 0.0277, 0.1448, 0.5762], ["Ta", 0.8274, 0.1516, 0.6604], ["O", 0.0431, 0.2336, 0.6095], ["O", 0.332, 0.0719, 0.7952], ["Si", 0.151, 0.7615, 0.9473], ["Si", 0.9414, 0.5712, 0.5946], ["Si", 0.2936, 0.2953, 0.8502], ["O", 0.7191, 0.7945, 0.8219], ["N", 0.0985, 0.6366, 0.4787], ["Si", 0.3579, 0.1099, 0.7501], ["O", 0.4513, 0.608, 0.7147], ["O", 0.0047, 0.9042, 0.8927], ["O", 0.4155, 0.2091, 0.934], ["O", 0.1633, 0.638, 0.6304], ["O", 0.6613, 0.5628, 0.5042], ["Si", 0.1312, 0.9355, 0.5672], ["Ta", 0.9955, 0.5034, 0.7242], ["Ta", 0.2568, 0.8512, 0.7372], ["Si", 0.6275, 0.9696, 0.487], ["Si", 0.2728, 0.2598, 0.6876], ["O", 0.9064, 0.6235, 0.7133], ["Si", 0.5113, 0.3679, 0.8705], ["O", 0.1288, 0.0031, 0.817], ["O", 0.718, 0.5971, 0.8596], ["Ta", 0.9746, 0.9699, 0.9437], ["O", 0.4879, 0.6126, 0.7884], ["Ta", 0.4713, 0.069, 0.9474], ["O", 0.8403, 0.7741, 0.8803], ["O", 0.6863, 0.2669, 0.7455], ["N", 0.0366, 0.6394, 0.5647], ["Si", 0.9587, 0.6269, 0.8109], ["O", 0.8903, 0.3082, 0.8965], ["O", 0.5711, 0.7654, 0.7382], ["O", 0.598, 0.0735, 0.977], ["Si", 0.733, 0.2933, 0.5884], ["Ta", 0.6254, 0.09, 0.7114], ["Si", 0.8994, 0.1185, 0.7401], ["Ta", 0.8818, 0.7277, 0.6706], ["Si", 0.6963, 0.2539, 0.8418], ["N", 0.5791, 0.9562, 0.6982], ["N", 0.76, 0.3586, 0.8174], ["Si", 0.8698, 0.2467, 0.5214], ["Si", 0.9527, 0.8217, 0.861], ["Si", 0.5534, 0.4668, 0.609], ["O", 0.839, 0.9529, 0.9662], ["Ta", 0.0348, 0.9257, 0.6439], ["O", 0.6509, 0.3796, 0.6071], ["O", 0.2574, 0.9874, 0.5594], ["N", 0.8812, 0.0354, 0.6325], ["O", 0.8735, 0.4113, 0.7484], ["O", 0.0428, 0.7667, 0.6678], ["N", 0.9318, 0.8903, 0.8172], ["N", 0.7924, 0.3463, 0.5458], ["O", 0.2687, 0.593, 0.7824], ["Si", 0.6331, 0.0557, 0.5723], ["O", 0.4355, 0.4091, 0.6095], ["Si", 0.7235, 0.7298, 0.8636], ["N", 0.7367, 0.8105, 0.6861], ["Si", 0.3515, 0.7279, 0.5346], ["O", 0.9812, 0.0316, 0.759], ["Si", 0.2455, 0.0478, 0.8304], ["O", 0.5212, 0.7469, 0.664], ["O", 0.41, 0.8182, 0.5646], ["Si", 0.0801, 0.2315, 0.8313], ["O", 0.1099, 0.2109, 0.7859], ["Si", 0.805, 0.9104, 0.7117], ["Si", 0.3611, 0.3387, 0.9298], ["O", 0.527, 0.4704, 0.8424], ["O", 0.0905, 0.1264, 0.4642], ["O", 0.1149, 0.6769, 0.9142], ["O", 0.2258, 0.7639, 0.8559], ["O", 0.6504, 0.0268, 0.5275], ["O", 0.9916, 0.4269, 0.6787], ["O", 0.6642, 0.1557, 0.6644], ["Si", 0.5683, 0.2678, 0.7714], ["Si", 0.1386, 0.6688, 0.8682], ["Si", 0.3335, 0.4438, 0.6382], ["N", 0.1472, 0.99, 0.6706], ["Ta", 0.1843, 0.4945, 0.8019], ["O", 0.3735, 0.7798, 0.7619], ["Si", 0.2946, 0.8458, 0.8828], ["O", 0.4824, 0.4519, 0.4989], ["Si", 0.1491, 0.6975, 0.5887], ["O", 0.9852, 0.1564, 0.848], ["Si", 0.4683, 0.6892, 0.7516], ["O", 0.2926, 0.9697, 0.8642], ["Si", 0.0984, 0.217, 0.4982], ["N", 0.2113, 0.4206, 0.6195], ["Ta", 0.3795, 0.9503, 0.5878], ["O", 0.1368, 0.4017, 0.7523], ["O", 0.2974, 0.7818, 0.4968], ["O", 0.4188, 0.8051, 0.883], ["O", 0.074, 0.9069, 0.5255], ["O", 0.9218, 0.0993, 0.9157], ["O", 0.2436, 0.8403, 0.9268], ["O", 0.5682, 0.5455, 0.6467], ["O", 0.6753, 0.5321, 0.7904], ["O", 0.2178, 0.173, 0.8487], ["O", 0.8444, 0.4686, 0.947], ["Si", 0.7992, 0.3216, 0.7699], ["N", 0.1358, 0.833, 0.5994], ["O", 0.3156, 0.1498, 0.6649], ["Si", 0.5992, 0.8149, 0.6951], ["O", 0.9607, 0.295, 0.9669], ["O", 0.5208, 0.9711, 0.9094], ["Si", 0.2034, 0.294, 0.7678], ["O", 0.8843, 0.8341, 0.6202], ["N", 0.0447, 0.8394, 0.9644], ["N", 0.9192, 0.5362, 0.4983], ["O", 0.9152, 0.9509, 0.478], ["O", 0.4998, 0.9423, 0.4791], ["O", 0.6677, 0.1807, 0.5784], ["O", 0.1165, 0.8643, 0.7635], ["N", 0.2438, 0.7701, 0.694], ["Si", 0.9423, 0.8875, 0.5178], ["O", 0.3486, 0.3633, 0.6766], ["O", 0.8859, 0.5276, 0.827], ["O", 0.6256, 0.305, 0.8772], ["N", 0.2852, 0.2231, 0.7366], ["O", 0.6103, 0.2003, 0.8104], ["O", 0.6525, 0.6159, 0.9725], ["O", 0.3487, 0.956, 0.6402], ["Si", 0.8253, 0.8193, 0.7951], ["N", 0.0549, 0.0201, 0.5936], ["O", 0.907, 0.1603, 0.5549], ["O", 0.6285, 0.7794, 0.8906], ["O", 0.9259, 0.8987, 0.6939], ["N", 0.2561, 0.3496, 0.8956], ["O", 0.0432, 0.565, 0.7817], ["O", 0.502, 0.0387, 0.5812], ["N", 0.7838, 0.0534, 0.7174], ["O", 0.7888, 0.199, 0.4895], ["O", 0.4979, 0.1543, 0.7471], ["Si", 0.2787, 0.0245, 0.6743], ["O", 0.0819, 0.0716, 0.975], ["O", 0.4645, 0.4066, 0.9122], ["O", 0.3474, 0.0067, 0.9674], ["N", 0.0212, 0.7052, 0.8454], ["O", 0.1746, 0.6873, 0.986], ["O", 0.1139, 0.1634, 0.5407], ["O", 0.8672, 0.2065, 0.7729], ["O", 0.4238, 0.2748, 0.8549], ["N", 0.274, 0.3531, 0.8059], ["Ta", 0.0801, 0.3657, 0.6351], ["Si", 0.0372, 0.9453, 0.7891], ["O", 0.8183, 0.2653, 0.6233], ["O", 0.7768, 0.1626, 0.8599], ["N", 0.89, 0.6218, 0.6352], ["O", 0.3634, 0.5729, 0.649], ["N", 0.5096, 0.3844, 0.7708], ["O", 0.201, 0.2942, 0.4896], ["Si", 0.8317, 0.9391, 0.5993], ["O", 0.4538, 0.6533, 0.5207], ["O", 0.5055, 0.7996, 0.9541], ["O", 0.7054, 0.8638, 0.4817], ["Si", 0.1498, 0.6854, 0.6743], ["O", 0.9824, 0.4483, 0.5998], ["Si", 0.8934, 0.183, 0.8814], ["O", 0.9268, 0.757, 0.5104], ["Si", 0.5448, 0.4947, 0.7953], ["Si", 0.1339, 0.4225, 0.8836], ["Si", 0.9346, 0.3805, 0.9334], ["O", 0.7895, 0.8824, 0.7573], ["Si", 0.5228, 0.8334, 0.9099], ["O", 0.8246, 0.5783, 0.5684], ["Si", 0.0033, 0.6475, 0.5158], ["O", 0.1171, 0.5885, 0.7037], ["O", 0.5643, 0.5322, 0.5682], ["Ta", 0.7907, 0.4986, 0.5261], ["N", 0.0817, 0.3569, 0.8454], ["O", 0.2575, 0.6734, 0.5614], ["Si", 0.7567, 0.5046, 0.826], ["O", 0.7007, 0.9675, 0.5976], ["N", 0.3254, 0.9987, 0.7216], ["N", 0.1745, 0.5399, 0.8585], ["O", 0.9825, 0.2875, 0.5004], ["O", 0.8673, 0.9299, 0.5535], ["O", 0.1475, 0.281, 0.6787]]}, "structure_after_r2scan": {"lattice_angstrom": [[12.272, 0.0, 0.0], [0.0, 12.272, 0.0], [0.0, 0.0, 34.439]], "sites_fractional": [["Ga", 0.014, 0.014, 0.4455], ["Ga", 0.2802, 0.313, 0.4459], ["Ga", 0.0137, 0.5325, 0.4513], ["Ga", 0.2167, 0.7195, 0.4613], ["Ga", 0.4969, 0.0075, 0.4332], ["Ga", 0.7318, 0.1877, 0.4434], ["Ga", 0.4432, 0.4297, 0.4502], ["Ga", 0.7412, 0.7872, 0.4392], ["Sb", 0.1144, 0.3882, 0.4027], ["Sb", 0.3567, 0.1384, 0.4025], ["Sb", 0.1321, 0.8679, 0.4058], ["Sb", 0.3665, 0.6158, 0.4087], ["Sb", 0.6218, 0.3603, 0.4074], ["Sb", 0.8806, 0.115, 0.3954], ["Sb", 0.6075, 0.8724, 0.3885], ["Sb", 0.8684, 0.6356, 0.4047], ["Ga", 0.0017, 0.2543, 0.357], ["Ga", 0.2479, 0.9962, 0.3587], ["Ga", 0.0014, 0.7534, 0.3589], ["Ga", 0.2477, 0.5033, 0.3583], ["Ga", 0.4987, 0.247, 0.3582], ["Ga", 0.7496, 0.9978, 0.3534], ["Ga", 0.4804, 0.7294, 0.3559], ["Ga", 0.7448, 0.4959, 0.3609], ["Sb", 0.125, 0.125, 0.3118], ["Sb", 0.375, 0.375, 0.3118], ["Sb", 0.125, 0.625, 0.3118], ["Sb", 0.375, 0.875, 0.3118], ["Sb", 0.625, 0.125, 0.3118], ["Sb", 0.875, 0.375, 0.3118], ["Sb", 0.625, 0.625, 0.3118], ["Sb", 0.875, 0.875, 0.3118], ["Ga", 0.0, 0.0, 0.2673], ["Ga", 0.25, 0.25, 0.2673], ["Ga", 0.0, 0.5, 0.2673], ["Ga", 0.25, 0.75, 0.2673], ["Ga", 0.5, 0.0, 0.2673], ["Ga", 0.75, 0.25, 0.2673], ["Ga", 0.5, 0.5, 0.2673], ["Ga", 0.75, 0.75, 0.2673], ["Sb", 0.125, 0.375, 0.2227], ["Sb", 0.375, 0.125, 0.2227], ["Sb", 0.125, 0.875, 0.2227], ["Sb", 0.375, 0.625, 0.2227], ["Sb", 0.625, 0.375, 0.2227], ["Sb", 0.875, 0.125, 0.2227], ["Sb", 0.625, 0.875, 0.2227], ["Sb", 0.875, 0.625, 0.2227], ["Ga", 0.0, 0.25, 0.1782], ["Ga", 0.25, 0.0, 0.1782], ["Ga", 0.0, 0.75, 0.1782], ["Ga", 0.25, 0.5, 0.1782], ["Ga", 0.5, 0.25, 0.1782], ["Ga", 0.75, 0.0, 0.1782], ["Ga", 0.5, 0.75, 0.1782], ["Ga", 0.75, 0.5, 0.1782], ["Sb", 0.125, 0.125, 0.1336], ["Sb", 0.375, 0.375, 0.1336], ["Sb", 0.125, 0.625, 0.1336], ["Sb", 0.375, 0.875, 0.1336], ["Sb", 0.625, 0.125, 0.1336], ["Sb", 0.875, 0.375, 0.1336], ["Sb", 0.625, 0.625, 0.1336], ["Sb", 0.875, 0.875, 0.1336], ["Ga", 0.994, 0.004, 0.0907], ["Ga", 0.2467, 0.2556, 0.0912], ["Ga", 0.9994, 0.4962, 0.0877], ["Ga", 0.2636, 0.742, 0.0895], ["Ga", 0.4992, 0.9978, 0.0875], ["Ga", 0.7439, 0.2563, 0.0873], ["Ga", 0.504, 0.4999, 0.0861], ["Ga", 0.7578, 0.745, 0.0883], ["Sb", 0.1176, 0.3604, 0.0432], ["Sb", 0.3645, 0.1316, 0.0458], ["Sb", 0.1418, 0.8879, 0.0538], ["Sb", 0.3871, 0.6279, 0.0389], ["Sb", 0.6348, 0.3853, 0.037], ["Sb", 0.8629, 0.1193, 0.0451], ["Sb", 0.6247, 0.8615, 0.0447], ["Sb", 0.8845, 0.6236, 0.0406], ["Ga", 0.0168, 0.1987, 0.0], ["Ga", 0.2216, 0.0194, 0.9993], ["Ga", 0.0423, 0.7473, 0.0118], ["Ga", 0.268, 0.4747, 0.0067], ["Ga", 0.4514, 0.2993, 0.0085], ["Ga", 0.7264, 0.0016, 0.0002], ["Ga", 0.5563, 0.713, 0.9931], ["Ga", 0.7603, 0.5242, 0.9858], ["N", 0.3441, 0.3703, 0.9776], ["O", 0.9375, 0.1756, 0.7008], ["O", 0.0502, 0.4327, 0.9206], ["Si", 0.5399, 0.5447, 0.524], ["Si", 0.4805, 0.6131, 0.6687], ["O", 0.6417, 0.0651, 0.4522], ["O", 0.8774, 0.6933, 0.7861], ["Si", 0.0353, 0.138, 0.5756], ["Ta", 0.8325, 0.146, 0.6605], ["O", 0.0529, 0.2275, 0.6086], ["O", 0.3326, 0.0653, 0.7956], ["Si", 0.1481, 0.7574, 0.9483], ["Si", 0.9478, 0.5649, 0.595], ["Si", 0.2936, 0.289, 0.851], ["O", 0.7188, 0.7902, 0.8211], ["N", 0.103, 0.6332, 0.4791], ["Si", 0.3601, 0.1026, 0.7501], ["O", 0.4553, 0.601, 0.7146], ["O", 0.0013, 0.8982, 0.8934], ["O", 0.4181, 0.205, 0.9355], ["O", 0.1682, 0.6304, 0.6308], ["O", 0.6652, 0.5576, 0.5055], ["Si", 0.1381, 0.9288, 0.5675], ["Ta", 0.9986, 0.4971, 0.7239], ["Ta", 0.2609, 0.8442, 0.7373], ["Si", 0.6331, 0.9688, 0.4878], ["Si", 0.276, 0.2538, 0.688], ["O", 0.91, 0.6177, 0.7135], ["Si", 0.5111, 0.3616, 0.8706], ["O", 0.1281, 0.9977, 0.8179], ["O", 0.7173, 0.5915, 0.8586], ["Ta", 0.9714, 0.9645, 0.9441], ["O", 0.4893, 0.6054, 0.7881], ["Ta", 0.473, 0.0628, 0.9469], ["O", 0.8378, 0.7689, 0.88], ["O", 0.6888, 0.2619, 0.746], ["N", 0.0418, 0.6348, 0.5652], ["Si", 0.9594, 0.6198, 0.8114], ["O", 0.8905, 0.3034, 0.8975], ["O", 0.5764, 0.7574, 0.7381], ["O", 0.596, 0.0678, 0.9782], ["Si", 0.7426, 0.2893, 0.5888], ["Ta", 0.6286, 0.0825, 0.7104], ["Si", 0.9009, 0.1119, 0.7407], ["Ta", 0.8866, 0.7215, 0.6702], ["Si", 0.6965, 0.2484, 0.842], ["N", 0.5826, 0.9488, 0.6983], ["N", 0.7606, 0.3525, 0.8176], ["Si", 0.878, 0.2423, 0.5217], ["Si", 0.9512, 0.8155, 0.8611], ["Si", 0.5605, 0.4597, 0.61], ["O", 0.8371, 0.9483, 0.9674], ["Ta", 0.0407, 0.9197, 0.6438], ["O", 0.6612, 0.3765, 0.6075], ["O", 0.264, 0.9816, 0.5597], ["N", 0.8866, 0.0295, 0.6326], ["O", 0.8772, 0.4049, 0.7492], ["O", 0.0472, 0.7596, 0.6676], ["N", 0.9333, 0.8831, 0.8171], ["N", 0.802, 0.3418, 0.5464], ["O", 0.2698, 0.5899, 0.7845], ["Si", 0.6398, 0.0526, 0.5726], ["O", 0.4453, 0.3973, 0.6118], ["Si", 0.7219, 0.7245, 0.8625], ["N", 0.7415, 0.8042, 0.6861], ["Si", 0.358, 0.7228, 0.5358], ["O", 0.9832, 0.0248, 0.7594], ["Si", 0.2458, 0.0412, 0.8305], ["O", 0.5257, 0.74, 0.6642], ["O", 0.4161, 0.8111, 0.5666], ["Si", 0.0817, 0.2233, 0.8316], ["O", 0.1111, 0.2045, 0.7862], ["Si", 0.8097, 0.9044, 0.7113], ["Si", 0.362, 0.3335, 0.9304], ["O", 0.5258, 0.4631, 0.842], ["O", 0.0973, 0.1244, 0.463], ["O", 0.1147, 0.6707, 0.9156], ["O", 0.2241, 0.7582, 0.8573], ["O", 0.66, 0.0266, 0.5278], ["O", 0.9962, 0.4209, 0.6786], ["O", 0.6707, 0.1464, 0.6632], ["Si", 0.5705, 0.2587, 0.7713], ["Si", 0.1373, 0.6627, 0.8694], ["Si", 0.3412, 0.4351, 0.6387], ["N", 0.1515, 0.983, 0.671], ["Ta", 0.1855, 0.4899, 0.8025], ["O", 0.3781, 0.7742, 0.762], ["Si", 0.2922, 0.8408, 0.884], ["O", 0.4853, 0.4466, 0.5003], ["Si", 0.1555, 0.6907, 0.5891], ["O", 0.986, 0.1512, 0.8492], ["Si", 0.4724, 0.683, 0.7513], ["O", 0.2918, 0.9643, 0.8649], ["Si", 0.1058, 0.2123, 0.498], ["N", 0.2192, 0.4122, 0.6195], ["Ta", 0.3863, 0.9457, 0.588], ["O", 0.1384, 0.3959, 0.7528], ["O", 0.303, 0.7793, 0.4985], ["O", 0.4158, 0.7985, 0.8852], ["O", 0.0805, 0.8986, 0.526], ["O", 0.9214, 0.0967, 0.9172], ["O", 0.2401, 0.8374, 0.9279], ["O", 0.5754, 0.5383, 0.6479], ["O", 0.6764, 0.525, 0.7897], ["O", 0.2178, 0.1663, 0.8492], ["O", 0.8432, 0.4678, 0.947], ["Si", 0.802, 0.3153, 0.7704], ["N", 0.1432, 0.8264, 0.5999], ["O", 0.3188, 0.1441, 0.6652], ["Si", 0.6041, 0.8079, 0.6951], ["O", 0.9543, 0.297, 0.9696], ["O", 0.5222, 0.9683, 0.9077], ["Si", 0.2043, 0.2876, 0.7678], ["O", 0.8874, 0.828, 0.6203], ["N", 0.0407, 0.8341, 0.9652], ["N", 0.925, 0.5319, 0.4989], ["O", 0.9217, 0.9486, 0.479], ["O", 0.5048, 0.9417, 0.4812], ["O", 0.6763, 0.1769, 0.5793], ["O", 0.1212, 0.8582, 0.7643], ["N", 0.249, 0.7618, 0.6945], ["Si", 0.9483, 0.8823, 0.5182], ["O", 0.3527, 0.3576, 0.678], ["O", 0.8873, 0.5197, 0.8275], ["O", 0.6254, 0.2991, 0.8776], ["N", 0.287, 0.2163, 0.7371], ["O", 0.6114, 0.193, 0.8108], ["O", 0.6502, 0.6148, 0.9743], ["O", 0.3546, 0.9504, 0.6404], ["Si", 0.8265, 0.8125, 0.7947], ["N", 0.0614, 0.0137, 0.5935], ["O", 0.9143, 0.1546, 0.5549], ["O", 0.6261, 0.7729, 0.8896], ["O", 0.9307, 0.8921, 0.6935], ["N", 0.2562, 0.343, 0.8964], ["O", 0.0448, 0.5596, 0.7823], ["O", 0.5086, 0.0353, 0.5811], ["N", 0.7868, 0.0464, 0.7178], ["O", 0.7964, 0.1965, 0.4896], ["O", 0.5003, 0.1465, 0.7472], ["Si", 0.2832, 0.0182, 0.6744], ["O", 0.0823, 0.0671, 0.9753], ["O", 0.4647, 0.4016, 0.9123], ["O", 0.3495, 0.0023, 0.9679], ["N", 0.0197, 0.6979, 0.8467], ["O", 0.1738, 0.6866, 0.9877], ["O", 0.1207, 0.1543, 0.5398], ["O", 0.8683, 0.1992, 0.7737], ["O", 0.4234, 0.2673, 0.8558], ["N", 0.2744, 0.3458, 0.8065], ["Ta", 0.0871, 0.3592, 0.6347], ["Si", 0.0391, 0.9379, 0.7892], ["O", 0.8278, 0.2612, 0.6239], ["O", 0.7766, 0.1575, 0.861], ["N", 0.8958, 0.6137, 0.6357], ["O", 0.3703, 0.5649, 0.6486], ["N", 0.51, 0.3755, 0.7712], ["O", 0.2094, 0.2891, 0.4906], ["Si", 0.8366, 0.9337, 0.5994], ["O", 0.4596, 0.6493, 0.5209], ["O", 0.5122, 0.8049, 0.9547], ["O", 0.7112, 0.8632, 0.4822], ["Si", 0.1541, 0.6786, 0.6746], ["O", 0.9898, 0.4422, 0.5995], ["Si", 0.8933, 0.1785, 0.8821], ["O", 0.9311, 0.7524, 0.5104], ["Si", 0.546, 0.4876, 0.7948], ["Si", 0.134, 0.4163, 0.8842], ["Si", 0.9329, 0.3779, 0.934], ["O", 0.7938, 0.8751, 0.7567], ["Si", 0.5234, 0.831, 0.9094], ["O", 0.8298, 0.5712, 0.5691], ["Si", 0.0079, 0.6434, 0.5164], ["O", 0.1216, 0.5825, 0.7046], ["O", 0.5649, 0.5274, 0.5695], ["Ta", 0.7967, 0.494, 0.5264], ["N", 0.0848, 0.3488, 0.8461], ["O", 0.2637, 0.6657, 0.5618], ["Si", 0.7578, 0.4984, 0.8254], ["O", 0.7057, 0.9625, 0.5979], ["N", 0.329, 0.9919, 0.7215], ["N", 0.1739, 0.5339, 0.8595], ["O", 0.9906, 0.283, 0.5007], ["O", 0.8734, 0.9246, 0.5539], ["O", 0.1508, 0.2767, 0.679]]}, "definitions": "The barrier for holes is the channel's valence edge less the insulator's, and that for electrons is the insulator's conduction edge less the channel's. By our own rule, the glass's valence edge passes over one filled level for every 20 anions, which in oxides usually puts it 0.2 to 0.7 eV under the highest, and with nitrogen can put it further. Its conduction edge passes over up to as many empty levels that are spread over fewer than ten atoms.", "run_times": ["r²SCAN and HSE06 on the channel's crystal in our DFT code (8 atoms): 64 s on 16 vCPUs (AMD EPYC).", "melt, quench and vibrations of the glass with PET-MAD, 6 runs (116 atoms): 1,273 to 3,053 s each on 4 vCPUs (AMD EPYC, Intel Xeon).", "r²SCAN relaxation of the glass in our DFT code, 6 runs (116 atoms): 181 to 275 s each on 16 vCPUs (AMD EPYC, Intel Xeon).", "levels of the glass in our DFT code, once with HSE06 and twice with dielectric-dependent PBE0, 6 runs (116 atoms): 162 to 408 s each on 16 vCPUs (AMD EPYC, Intel Xeon).", "melt and quench of the insulator on the channel with PET-MAD, 10 runs (273 atoms): 1,223 to 1,454 s each on 16 vCPUs (AMD EPYC).", "r²SCAN relaxation of the stack in our DFT code, 10 runs (273 atoms): 373 to 966 s each on 16 vCPUs (AMD EPYC, Intel Xeon)."]}